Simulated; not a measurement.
{"formula": "Rb2TcCl2F4", "space_group": "C2/m", "property": "effective masses", "method": {"name": "r²SCAN without spin–orbit coupling or phonons, as the bare bands' conductivity masses, averaged over each edge's carriers at 300 K", "program": "The DFT code and BoltzTraP2 26.3.1"}, "notes": ["A carrier's mass is the harmonic mean over directions.", "The distance to the next band is the least at one k-point, among the states within 0.1 eV of the edge.", "The moments are held in their order, which a real crystal may have lost at 300 K. Another order, even of nearly the same energy, can halve or double a heavy mass.", "Values are capped at 50 mₑ. A heavier mass is only rough, and the interpolation's noise can make it far too light.", "The remaining notes are on the crystal's structure and ground state.", "r²SCAN can choose the wrong magnetic order, or give one to a crystal that really has none."], "caution": "Some of these results are doubtful; see the notes after them.", "structure": {"cell": {"a": 11.886, "b": 6.275, "c": 5.114, "beta": 92.88}, "sites": [["Rb", "4i", 0.3632, 0, 0.3296], ["Tc", "2a", 0, 0, 0], ["Cl", "4i", 0.1793, 0, 0.8146], ["F", "8j", 0.0529, 0.2267, 0.2342]], "relaxed_in": "r²SCAN", "starting_structure": "a calculated one from the Alexandria database"}, "values": {"electron_mass_mₑ": "over 50", "electron_masses_by_direction_mₑ": {"at 15° from [10−1]": "over 50", "along b": "over 50", "at 28° from [101]": "over 50"}, "electron_density_of_states_mass_mₑ": 26, "effective_density_of_conduction_states_at_300_K_per_cm3": 3.2e+21, "distance_to_the_next_conduction_band_of_its_spin_eV": 0.0, "hole_mass_mₑ": 23, "hole_masses_by_direction_mₑ": {"along b": 7.8, "at 2° from the normal to the ab plane": "over 50", "at 2° from a": "over 50"}, "hole_density_of_states_mass_mₑ": 17, "effective_density_of_valence_states_at_300_K_per_cm3": 1.8e+21, "distance_to_the_next_valence_band_of_its_spin_eV": 0.25}, "ground_state": {"method": "r²SCAN", "program": "dft", "energy_above_hull_meV_per_atom": 46, "magnetic_order": "antiferromagnetic"}, "notes_on_the_results": {"notes": ["Electrons: 63 mₑ at 15° from [10−1], 88 along b and 1800 at 28° from [101], with a harmonic mean of 110. Their density-of-states mass, with all bands and valleys, is 25.5 mₑ. At the edge's own wavevector, the next band of its spin lies 0.05 eV higher. Among the states within 0.1 eV of the edge, that vertical distance falls to zero.", "Holes: 7.79 mₑ along b, 1100 at 2° from the normal to the ab plane and 9500 at 2° from a, with a harmonic mean of 23.2. Their density-of-states mass, with all bands and valleys, is 17.0 mₑ. At the edge's own wavevector, the next band of its spin lies 0.39 eV lower. Among the states within 0.1 eV of the edge, that vertical distance falls to about 0.25 eV.", "The gap of these bands, 2.31 eV, is well under HSE06's, 3.89, so their edges may be other states than the real ones, or have other shapes.", "The magnetic cell is twice as large as the crystal's primitive cell. That folds the bands, so the next band can be the same one, brought from another wavevector.", "The remaining notes are on the crystal's structure and ground state.", "Without a U, the gap in r²SCAN of a compound with moments on an open d shell can be several times too narrow."], "on_the_method": {"known_error": "We have no test on magnets or on bands as narrow as its electrons' and holes', whose masses depend strongly on the functional, and whose real carriers often hop as small polarons."}}, "run_times": {"this_property": ["r²SCAN single point with band energies, 4 runs (18 atoms, 128 k-points, spin-polarised): from 18 s (bands at 130 k-points) to 66 s (bands at 320 k-points) on 16 vCPUs, summing to 2.4 min.", "BoltzTraP2, band interpolation and Boltzmann transport (18 atoms, 10 bands, 133 irreducible k-points): 6 s on 4 vCPUs (AMD EPYC).", "Together these used 39 vCPU-minutes."]}}